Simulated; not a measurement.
{"formula": "Cs2SO4", "space_group": "Pnma", "property": "effective masses", "method": {"name": "r²SCAN without spin–orbit coupling or phonons, as the bare bands' conductivity masses, averaged over each edge's carriers at 300 K", "program": "The DFT code and BoltzTraP2 26.3.1", "known_error": "We have no test on bands as narrow as its holes', whose masses depend strongly on the functional, and whose real carriers often hop as small polarons, while in our tests the electrons' masses of 12 semiconductors were 8% off HSE06's."}, "notes": ["A carrier's mass is the harmonic mean over directions.", "The distance to the next band is the least at one k-point, among the states within 0.1 eV of the edge.", "Values are capped at 50 mₑ. A heavier mass is only rough, and the interpolation's noise can make it far too light.", "Coordinates of k are in the reciprocal axes of the conventional cell.", "The remaining notes are on the crystal's structure and ground state.", "The gap in r²SCAN is typically 20 to 30% too narrow, by our tests."], "caution": "The crystal's structure or ground state is in some doubt; see the notes after the results.", "structure": {"cell": {"a": 8.279, "b": 6.259, "c": 10.962}, "sites": [["Cs", "4c", 0.0121, 0.25, 0.1982], ["Cs", "4c", 0.3264, 0.25, 0.9086], ["S", "4c", 0.2587, 0.25, 0.5828], ["O", "4c", 0.2026, 0.25, 0.4536], ["O", "4c", 0.4376, 0.25, 0.5881], ["O", "8d", 0.1949, 0.056, 0.6448]], "relaxed_in": "r²SCAN", "starting_structure": "a measured one from the Crystallography Open Database"}, "values": {"electron_mass_mₑ": 0.44, "electron_masses_by_direction_mₑ": {"along a": 0.43, "along c": 0.44, "along b": 0.45}, "electron_density_of_states_mass_mₑ": 0.43, "effective_density_of_conduction_states_at_300_K_per_cm3": 7.1e+18, "conduction_bottom_at": "Γ", "distance_to_the_next_conduction_band_eV": 0.82, "hole_mass_mₑ": 12, "hole_masses_by_direction_mₑ": {"along a": 5.5, "along b": 17, "along c": "over 50"}, "hole_density_of_states_mass_mₑ": 15, "effective_density_of_valence_states_at_300_K_per_cm3": 1.4e+21, "valence_top_at": "near k = (0, 0.25, 0)", "distance_to_the_next_valence_band_eV": 0.0}, "ground_state": {"method": "r²SCAN", "program": "dft", "energy_above_hull_meV_per_atom": 0, "magnetic_order": "none"}, "notes_on_the_results": {"notes": ["Holes, whose edge lies at a point near k = (0, 0.25, 0): 5.47 mₑ along a, 17.0 along b and 57 along c, with a harmonic mean of 11.6. Their density-of-states mass, with all bands and valleys, is 14.8 mₑ. At the edge's own wavevector, the next band lies 0.03 eV lower. Among the states within 0.1 eV of the edge, that vertical distance falls to zero.", "The remaining notes are on the crystal's structure and ground state.", "Learned potentials relaxed some other structures of this formula and put them higher, and DFT didn't calculate them, so one may still be lower."]}, "run_times": {"this_property": ["r²SCAN single point with band energies, 6 runs (28 atoms, 24 k-points): from 12 s (bands at 26 k-points) to 45 s (bands at 320 k-points) on 16 vCPUs (AMD EPYC), summing to 2.6 min.", "r²SCAN single point with band energies (28 atoms, 24 k-points, bands at 1 k-point): 23 s on 4 vCPUs (AMD EPYC).", "BoltzTraP2, band interpolation and Boltzmann transport (28 atoms, 13 bands, 252 irreducible k-points): 7 s on 4 vCPUs (Intel Xeon).", "Together these used 44 vCPU-minutes."]}}